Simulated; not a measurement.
{"formula": "Mn2Pd3Au4", "space_group": "C2/m", "property": "electric field gradients and quadrupole couplings", "method": {"name": "r²SCAN", "program": "our DFT code", "known_error": "These runs use our DFT code's usual PAW data, as the ground state did."}, "notes": ["The gradients are for atoms at rest. Vzz is the tensor's principal value of largest size. A coupling is the size of eQVzz/h, for the isotope's tabulated quadrupole moment Q (Stone, IAEA, INDC(NDS)-0833, 2021). A site's number counts its element's sites in the structure's order.", "Spin–orbit coupling is left out, which can move the gradients at and beside Au. In our tests it moved some heavy elements' by next to nothing, and Bi's in Bi₂Se₃ by over half.", "The gradients are those of the magnetic state, whose order, uneven filling of the orbitals or slight distortion can give a site a gradient or an asymmetry that the structure's symmetry forbids. Where it makes a site's atoms differ, the largest is given. An NQR line leaves out the hyperfine field of that order, which would split it.", "The remaining notes are on the crystal's structure and ground state.", "r²SCAN can give a metal moments that are too large, or that the real one lacks, and can choose the wrong order."], "caution": "Some of these results are doubtful; see the notes after them.", "structure": {"cell": {"a": 8.999, "b": 4.005, "c": 8.471, "beta": 108.89}, "sites": [["Mn", "4i", 0.3301, 0, 0.7707], ["Pd", "2a", 0, 0, 0], ["Pd", "4i", 0.3315, 0, 0.4434], ["Au", "4i", 0.0027, 0, 0.333], ["Au", "4i", 0.334, 0, 0.1093]], "relaxed_in": "r²SCAN", "starting_structure": "a calculated one from the Alexandria database"}, "values": {"sites": {"Mn": {"Vzz_1e21_V_per_m2": 0.35, "asymmetry": 0.7, "isotope": "55Mn", "quadrupole_coupling_size_MHz": 2.8, "highest_NQR_line_MHz": 0.78}, "Pd1": {"Vzz_1e21_V_per_m2": -5.61, "asymmetry": 0.03, "isotope": "105Pd", "quadrupole_coupling_size_MHz": 89.5, "highest_NQR_line_MHz": 26.8}, "Pd2": {"Vzz_1e21_V_per_m2": 2.66, "asymmetry": 0.71, "isotope": "105Pd", "quadrupole_coupling_size_MHz": 42.5, "highest_NQR_line_MHz": 11.8}, "Au1": {"Vzz_1e21_V_per_m2": -4.32, "asymmetry": 0.31, "Vzz_axis": "at 65° to its shortest bond (to Pd)", "isotope": "197Au", "quadrupole_coupling_size_MHz": 57.1, "highest_NQR_line_MHz": 29.0}, "Au2": {"Vzz_1e21_V_per_m2": 4.37, "asymmetry": 0.37, "Vzz_axis": "at 83° to its shortest bond (to Au)", "isotope": "197Au", "quadrupole_coupling_size_MHz": 57.8, "highest_NQR_line_MHz": 29.6}}}, "ground_state": {"method": "r²SCAN", "program": "our DFT code", "energy_above_hull_meV_per_atom": 29, "magnetic_order": "antiferromagnetic"}, "repeats": [{"of": "a calculation of field gradients", "report": ["Electric field gradients at Au, by VASP in r²SCAN, for the crystal at rest. Vzz is the tensor's principal value of largest size, in 10²¹ V/m², and η its asymmetry. C_Q is the size of eQVzz/h, for ¹⁹⁷Au, which has spin 3/2 and Q = +547 mb. Every atom is held where it was in our DFT code's calculation of the field gradients.", "Au1: Vzz = −4.21 at 67° to its shortest bond (to Pd) and η = 0.11, so ¹⁹⁷Au has C_Q = 55.6 MHz and its NQR line at 27.9 MHz.", "Au2: Vzz = +4.42 at 82° to its shortest bond (to Au) and η = 0.37, so ¹⁹⁷Au has C_Q = 58.5 MHz and its NQR line at 29.9 MHz.", "Of these sites Au2 counts, since its gradient is the largest.", "Vzz at other sites: Mn +0.41, Pd1 −5.30, Pd2 +2.37.", "Spin–orbit coupling is left out, which can move the gradients at and beside Au.", "The number of sites follows from the structure, which the repeat holds, so it isn't checked.", "In our repeats of about 150 crystals, VASP's gradients of over 10²¹ V/m² at Os to Hg differed in size from those of our DFT code by a median 19%, and were the larger four times in five."]}], "notes_on_the_results": {"notes": ["By Löwdin's projections in our DFT code, Au1's d orbitals hold 9.72 electrons, and dxy + dx²−y² − (dxz + dyz)/2 − dz² is 0.00, with z along the axis of Vzz; Au2's d orbitals hold 9.73 electrons, and dxy + dx²−y² − (dxz + dyz)/2 − dz² is 0.00, with z along the axis of Vzz. These counts move charge from anions to cations, so they compare only between sites with like neighbours, and to about 0.03 electron. A positive imbalance makes Vzz more positive, but uneven p orbitals, which aren't counted, often outweigh it.", "The gradient at Pd1 and Pd2 is what is left of large parts that cancel. In our repeats of gradients over 0.3 × 10²¹ V/m² that passed our other checks, our DFT code's and VASP's sizes differed by over a quarter at 3 of 36 sites of Pd.", "The gradient at Au1 and Au2 is less sure than the known error says. Those of linear gold(I) were 11 to 38% too small, and those of square-planar gold(III) up to 1.9 mm/s off, most of all where the measured one is near zero.", "At Mn, Pd1 and Pd2, a coarser mesh of k-points may change the gradient by up to a quarter, or by 0.04 × 10²¹ V/m² where it is small."]}, "run_times": {"this_property": ["Our DFT code, r²SCAN single point with electric field gradients (18 atoms, 720 k-points, spin-polarised): 5.8 min on 16 vCPUs (Intel Xeon).", "Our DFT code, r²SCAN single point with electric field gradients on a coarser k-mesh as a check (18 atoms, 400 k-points, spin-polarised): 2.2 min on 16 vCPUs (Intel Xeon).", "Our DFT code, r²SCAN single point (18 atoms, 400 k-points, spin-polarised): 71 s on 16 vCPUs (AMD EPYC).", "Together these used 2.4 vCPU-hours."]}}